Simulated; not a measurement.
{"formula": "Li2La2O2TeSe", "space_group": "P4mm", "property": "Bader charges", "method": {"name": "r²SCAN, with Bader's analysis of the density", "program": "our DFT code", "known_error": "In our tests on over 100 crystals, our DFT code's and VASP's mean charges of an element differed by 0.01 e in the median, and by about 0.3 e at most, in perchlorates, where our DFT code's match a calculation with all the electrons."}, "notes": ["A Bader charge is not an oxidation state: in a salt it's usually smaller, and in an alloy it also counts how the atoms share the space.", "Our own script averages the atoms' charges, and gives any maximum of the density on a bond between two like atoms of a non-metal or metalloid to those atoms.", "The values leave out spin–orbit coupling.", "The remaining notes are on the crystal's structure and ground state.", "The gap in r²SCAN is typically 20 to 30% too narrow, by our tests.", "With spin–orbit coupling a gap in r²SCAN is usually too narrow, so it needn't be nearer the real one than the gap without."], "structure": {"cell": {"a": 4.161, "c": 9.403}, "sites": [["Li", "2c", 0.5, 0, 0], ["La", "1a", 0, 0, 0.3524], ["La", "1b", 0.5, 0.5, 0.6045], ["O", "2c", 0.5, 0, 0.4778], ["Te", "1a", 0, 0, 0.8108], ["Se", "1b", 0.5, 0.5, 0.1614]], "relaxed_in": "r²SCAN", "starting_structure": "a calculated one from the Open Quantum Materials Database"}, "values": {"mean_charges_e": {"Li": 0.87, "La": 2.05, "O": -1.35, "Te": -1.53, "Se": -1.6}, "mean_basin_volumes_Å3": {"Li": 3.7, "La": 20.3, "O": 13.7, "Te": 47.1, "Se": 40.3}}, "ground_state": {"method": "r²SCAN", "program": "our DFT code", "energy_above_hull_meV_per_atom": 6, "magnetic_order": "none"}, "run_times": {"this_property": ["Our DFT code, r²SCAN single point with Bader charges (8 atoms, 256 k-points): 8 s on 4 vCPUs (AMD EPYC)."]}}